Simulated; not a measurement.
{"formula": "CaMg30ZnO32", "space_group": "P4/mmm", "property": "band gap", "method": {"name": "HSE06, without phonons or spin–orbit coupling, but for the values that name the coupling", "program": "dft"}, "notes": ["Whether the gap is direct is left open, since the calculated cell is nearly 32 copies of a smaller one, whose bands it folds together."], "structure": {"cell": {"a": 8.467, "c": 8.448}, "sites": [["Ca", "1a", 0, 0, 0], ["Mg", "1c", 0.5, 0.5, 0], ["Mg", "1d", 0.5, 0.5, 0.5], ["Mg", "2e", 0, 0.5, 0.5], ["Mg", "2f", 0, 0.5, 0], ["Mg", "4j", 0.253, 0.253, 0], ["Mg", "4k", 0.2502, 0.2502, 0.5], ["Mg", "8s", 0.2535, 0, 0.2533], ["Mg", "8t", 0.2503, 0.5, 0.2504], ["Zn", "1b", 0, 0, 0.5], ["O", "2g", 0, 0, 0.2619], ["O", "2h", 0.5, 0.5, 0.2504], ["O", "4i", 0, 0.5, 0.2516], ["O", "4l", 0.2624, 0, 0], ["O", "4m", 0.2563, 0, 0.5], ["O", "4n", 0.2522, 0.5, 0], ["O", "4o", 0.251, 0.5, 0.5], ["O", "8r", 0.2497, 0.2497, 0.2501]], "relaxed_in": "r²SCAN", "starting_structure": "a calculated one from the Materials Project"}, "values": {"band_gap_eV": 6.02, "gap_type": null, "least_direct_gap_eV": null, "band_gap_with_spin_orbit_eV": 6.02}, "ground_state": {"method": "r²SCAN", "program": "dft", "energy_above_hull_meV_per_atom": 19, "band_gap_eV": 4.96, "magnetic_order": "none"}, "notes_on_the_results": {"notes": ["Spin–orbit coupling doesn't change the gap in r²SCAN on this structure, and so is taken not to change HSE06's."], "on_the_method": {"known_error": "In our tests on 19 crystals other than halides to which it gave over 6 eV, HSE06 missed the measured gap, mostly an edge of absorption, by 0.65 eV on average, and was usually too narrow."}}, "run_times": {"this_property": ["HSE06 single point with band energies (64 atoms, 3×3×3 k-mesh, bands at 5 k-points): 70 s on 32 vCPUs (Intel Xeon).", "r²SCAN+SOC single point with band energies (64 atoms, 3×3×3 k-mesh, with a search for the band edges over many further k-points): 83 s on 16 vCPUs (Intel Xeon).", "Together these used 59 vCPU-minutes.", "Of these, the runs added for a study of the band edges with spin–orbit coupling (methods run: r²SCAN+SOC) used 22 vCPU-minutes.", "A calculation may also rest on runs that weren't added for it."]}}